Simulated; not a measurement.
{"material": "amorphous SiO₂/largely crystalline HfO₂ with an oxide layer of 50% Ta and 50% V", "family": "dipole layers between amorphous silica and largely crystalline hafnia", "design": {"dopant": "Ta", "codopant": "V", "share": 50}, "added_cations_1e14_per_cm2": {"Ta": 3.63, "V": 3.63}, "method": "Learned potentials made this structure. NEP89 quenched the two films, and PET-MAD relaxed them, and then, with every mass set to 25 u, melted the middle of the stack at 5000 K, held it at 3200 K for 4.5 ps, cooled it to 1400 K in 9 ps and then to 100 K, and relaxed it. r²SCAN at 500 eV (PAW, Γ point, dipole correction) then relaxed it for up to 12 steps, towards 0.12 eV/Å. Atoms tagged 0 stayed where the potentials put them, and those tagged 2 moved as one body. The undoped stacks' and crystalline oxides' values were calculated beforehand in the DFT code, with the same PAW files. A threshold shift is the vacuum step of a blank, which is the same stack with a layer of HfO₂, less this stack's.", "check_against_measurements": "This method missed its check: for six elements, differences between mean shifts were 0.32 V off, where 0.25 was allowed and predicting no change gives 0.44. That supports a large change's direction, and not its size. The other quantities are unchecked. No measured shift was compared for V.", "limits": "There is no silicon channel, gate metal or fixed charge, and the layer was put at the interface by hand. The potentials have no explicit long-range electrostatics. PET-MAD's energies favour large dipoles more than r²SCAN's do, so it probably exaggerates differences between layers. The slab's free faces can set its gap. The melt's height is fixed by an assumed volume for each oxide, which the added thickness mostly repeats.", "note": "This is one small glass. Its step scatters from glass to glass by 0.6 to 1.2 V, depending on the layer, so only the mean of many is a prediction. A state's shares are as the DFT code divides it among the atoms, and another division would give other shares.", "zero_of_the_shifts": "The blank only adds HfO₂ to HfO₂, which should shift nothing, yet its vacuum step lies 0.26 ± 0.05 V from that of the stack with no layer, for an unknown cause. So the zero of these shifts is unsure by about that much, and those from the blank were mostly more negative than the measured ones.", "threshold_shift_of_all_cells_V": {"mean": -0.324, "standard_error": 0.056, "cells": 124, "mean_from_the_stack_with_no_layer": -0.07}, "r2SCAN": {"vacuum_step_hafnia_less_silica_eV": -2.046, "slab_gap_eV": 1.737, "highest_filled_state_shares": {"Si": 0.03, "O": 0.95, "Hf": 0.01, "Ta": 0.0, "V": 0.01}, "lowest_empty_state_shares": {"Si": 0.0, "O": 0.25, "Hf": 0.04, "Ta": 0.01, "V": 0.7}, "threshold_shift_V": 0.441, "largest_force_left_eV_per_angstrom": 0.053, "dopants": {"Ta": {"effective_coordination_number": 4.5, "oxygen_bond_angstrom": 1.895, "share_of_its_oxygens_on_Si": 0.28, "share_of_its_oxygens_on_Hf": 0.44}, "V": {"effective_coordination_number": 4.08, "oxygen_bond_angstrom": 1.733, "share_of_its_oxygens_on_Si": 0.24, "share_of_its_oxygens_on_Hf": 0.41}}, "Si_O_Si_bridges": 42, "oxygens_on_one_Si": 12, "O_O_bonds": 0}, "structure_from_the_learned_potentials": {"cell_angstrom": [10.5, 10.5, 30.0], "elements": "Si Si O O Si O O Si O Si Si Si O O O O Si Si O O O O Si O O O O O Si O Si O O O O O Si O Si O Si O O O O O O O O O Si O Si Si Si Si O Si O O O O O Si Si O O O O O O Si O Hf O Hf O O O O O O O O O Hf O Hf Hf O O O O O O Hf Hf O Hf Hf O O O O O O Hf Hf O Hf Hf Hf O O Hf O Hf O O Hf O Hf O O Hf Hf O Hf O O O O O O Hf O O O O Hf O Hf O O Ta O O O V V Ta O Ta O O O O Ta O O O O O O V O O O O V O O", "tags": "0110000100011010001011010101101001010110101110000001011100011110110101012221211111212112122112121111211222211121222122222222121122211122112211111111111111111111111111111111", "positions_angstrom": [[4.136, 7.156, 6.35], [7.292, 9.233, 11.951], [8.122, 1.031, 13.794], [8.192, 3.64, 8.668], [0.783, 10.255, 6.002], [3.46, 0.611, 9.034], [5.888, 6.121, 8.568], [4.265, 6.223, 11.667], [10.328, 5.417, 7.946], [1.398, 2.364, 6.495], [1.23, 7.497, 5.921], [3.968, 7.57, 14.173], [7.461, 7.897, 10.996], [1.045, 3.868, 6.071], [2.245, 4.38, 10.04], [9.166, 0.664, 8.867], [3.33, 0.616, 7.426], [4.938, 7.411, 8.965], [4.852, 6.656, 13.113], [4.761, 0.127, 6.887], [4.707, 0.91, 13.56], [9.608, 6.99, 12.122], [5.347, 4.935, 7.546], [3.199, 0.04, 11.567], [4.253, 4.158, 8.455], [5.718, 9.635, 11.886], [7.31, 9.97, 7.103], [1.126, 6.607, 10.042], [8.69, 6.869, 10.752], [4.71, 5.647, 6.23], [8.596, 3.67, 10.239], [0.608, 2.029, 7.876], [0.932, 1.259, 5.366], [1.185, 1.024, 10.204], [3.703, 7.352, 7.908], [4.713, 4.789, 11.034], [5.804, 9.42, 7.171], [3.654, 2.436, 10.653], [6.377, 4.018, 16.028], [8.168, 1.87, 6.721], [10.469, 1.633, 9.299], [9.794, 10.191, 6.598], [8.163, 0.033, 11.428], [7.873, 2.683, 11.353], [2.685, 6.132, 11.995], [0.265, 6.257, 5.477], [1.03, 7.616, 7.55], [5.348, 8.243, 6.103], [2.071, 10.156, 7.02], [5.714, 8.797, 8.675], [7.937, 3.423, 7.094], [10.067, 2.99, 10.081], [8.584, 0.428, 7.345], [2.805, 1.062, 10.407], [3.788, 3.906, 10.005], [1.585, 5.439, 11.05], [6.418, 3.913, 6.918], [10.377, 4.962, 6.384], [2.784, 7.264, 5.493], [4.491, 7.332, 10.505], [0.527, 4.739, 12.053], [8.421, 5.247, 10.638], [7.249, 4.116, 20.256], [0.256, 6.779, 8.715], [4.374, 10.151, 12.608], [7.776, 8.848, 13.436], [2.973, 2.084, 6.797], [9.385, 7.391, 9.363], [0.846, 8.879, 5.15], [0.254, 5.937, 14.753], [8.918, 4.305, 6.14], [8.472, 1.421, 12.263], [3.389, 0.376, 24.785], [10.009, 7.373, 23.322], [5.875, 2.124, 23.022], [8.716, 5.461, 20.697], [5.873, 5.623, 23.029], [4.631, 7.84, 21.037], [5.448, 3.212, 14.963], [9.287, 1.75, 18.807], [7.746, 3.196, 16.381], [0.295, 0.068, 14.201], [0.624, 9.122, 23.03], [0.137, 3.607, 17.387], [0.622, 5.624, 23.035], [0.298, 7.505, 19.223], [10.336, 2.498, 15.126], [2.096, 2.124, 24.414], [5.616, 0.418, 19.647], [8.638, 3.872, 24.79], [8.598, 2.129, 22.826], [7.254, 7.086, 20.782], [9.05, 0.536, 16.43], [3.351, 2.131, 22.83], [6.64, 2.052, 19.123], [10.009, 3.874, 23.319], [2.831, 2.244, 20.849], [1.913, 3.991, 21.33], [1.961, 3.141, 17.84], [8.277, 2.23, 20.553], [5.874, 9.123, 23.027], [2.298, 2.016, 13.821], [7.204, 0.488, 20.991], [3.35, 9.122, 22.833], [3.387, 3.873, 24.788], [8.596, 5.623, 22.834], [2.095, 5.622, 24.419], [3.001, 9.174, 20.62], [9.685, 0.406, 21.119], [8.306, 9.213, 20.74], [2.095, 9.122, 24.417], [0.398, 0.453, 19.457], [8.638, 0.376, 24.78], [8.636, 7.374, 24.792], [7.344, 9.122, 24.415], [2.29, 8.865, 16.235], [10.012, 0.374, 23.313], [6.196, 3.872, 24.84], [3.346, 5.623, 22.832], [7.346, 2.124, 24.41], [3.386, 7.373, 24.787], [4.762, 0.374, 23.316], [6.199, 0.376, 24.84], [0.946, 3.872, 24.846], [3.035, 5.388, 20.709], [7.344, 5.622, 24.417], [5.103, 5.78, 19.798], [5.385, 3.69, 19.265], [0.949, 0.375, 24.84], [0.946, 7.376, 24.85], [6.196, 7.374, 24.842], [2.647, 6.877, 14.755], [4.081, 9.631, 18.824], [2.951, 3.12, 16.137], [4.758, 3.873, 23.315], [8.598, 9.12, 22.832], [1.274, 2.275, 19.572], [9.767, 7.444, 21.163], [0.624, 2.125, 23.027], [4.759, 7.371, 23.316], [6.587, 9.105, 19.533], [8.877, 9.842, 14.791], [9.637, 5.932, 19.054], [4.077, 1.976, 19.173], [2.814, 10.123, 17.356], [1.879, 0.309, 20.954], [9.579, 9.17, 19.174], [1.618, 9.298, 18.93], [0.564, 1.655, 13.84], [5.864, 7.333, 19.855], [9.314, 2.33, 16.842], [0.931, 6.935, 17.298], [3.925, 2.035, 14.931], [5.011, 7.858, 15.417], [6.868, 5.521, 15.564], [3.067, 4.429, 18.92], [10.417, 8.4, 15.234], [6.549, 7.254, 16.244], [3.678, 8.986, 13.49], [10.096, 1.844, 12.402], [8.722, 4.722, 13.5], [2.046, 7.21, 20.378], [5.569, 4.227, 17.391], [6.14, 7.161, 18.019], [1.08, 7.296, 15.64], [9.616, 3.758, 21.195], [4.423, 0.291, 21.212], [1.481, 0.97, 17.479], [7.844, 8.504, 16.077], [9.983, 5.623, 13.21], [4.474, 3.737, 21.177], [4.012, 0.655, 16.246]]}, "structure_after_r2SCAN": {"cell_angstrom": [10.5, 10.5, 30.0], "elements": "Si Si O O Si O O Si O Si Si Si O O O O Si Si O O O O Si O O O O O Si O Si O O O O O Si O Si O Si O O O O O O O O O Si O Si Si Si Si O Si O O O O O Si Si O O O O O O Si O Hf O Hf O O O O O O O O O Hf O Hf Hf O O O O O O Hf Hf O Hf Hf O O O O O O Hf Hf O Hf Hf Hf O O Hf O Hf O O Hf O Hf O O Hf Hf O Hf O O O O O O Hf O O O O Hf O Hf O O Ta O O O V V Ta O Ta O O O O Ta O O O O O O V O O O O V O O", "tags": "0110000100011010001011010101101001010110101110000001011100011110110101012221211111212112122112121111211222211121222122222222121122211122112211111111111111111111111111111111", "positions_angstrom": [[4.136, 7.156, 6.35], [7.245, 9.246, 11.943], [8.033, 1.101, 13.745], [8.192, 3.64, 8.668], [0.783, 10.255, 6.002], [3.46, 0.611, 9.034], [5.888, 6.121, 8.568], [4.235, 6.246, 11.679], [10.328, 5.417, 7.946], [1.398, 2.364, 6.495], [1.23, 7.497, 5.921], [3.91, 7.626, 14.186], [7.437, 7.91, 10.997], [1.045, 3.868, 6.071], [2.242, 4.389, 10.05], [9.166, 0.664, 8.867], [3.33, 0.616, 7.426], [4.938, 7.411, 8.965], [4.792, 6.698, 13.139], [4.761, 0.127, 6.887], [4.622, 0.963, 13.568], [9.596, 7.012, 12.106], [5.347, 4.935, 7.546], [3.173, 0.06, 11.556], [4.253, 4.158, 8.455], [5.668, 9.631, 11.944], [7.31, 9.97, 7.103], [1.104, 6.6, 10.053], [8.678, 6.896, 10.732], [4.71, 5.647, 6.23], [8.594, 3.698, 10.222], [0.608, 2.029, 7.876], [0.932, 1.259, 5.366], [1.179, 1.046, 10.201], [3.703, 7.352, 7.908], [4.687, 4.804, 11.06], [5.804, 9.42, 7.171], [3.655, 2.447, 10.647], [6.236, 4.225, 15.898], [8.168, 1.87, 6.721], [10.46, 1.644, 9.293], [9.794, 10.191, 6.598], [8.064, 0.063, 11.387], [7.824, 2.726, 11.314], [2.656, 6.145, 12.006], [0.265, 6.257, 5.477], [1.03, 7.616, 7.55], [5.348, 8.243, 6.103], [2.071, 10.156, 7.02], [5.714, 8.797, 8.675], [7.937, 3.423, 7.094], [10.061, 3.009, 10.072], [8.584, 0.428, 7.345], [2.796, 1.081, 10.393], [3.786, 3.919, 10.006], [1.568, 5.438, 11.058], [6.418, 3.913, 6.918], [10.377, 4.962, 6.384], [2.784, 7.264, 5.493], [4.48, 7.337, 10.507], [0.51, 4.742, 12.069], [8.426, 5.274, 10.618], [6.933, 4.444, 20.112], [0.256, 6.779, 8.715], [4.317, 10.185, 12.624], [7.786, 8.9, 13.418], [2.973, 2.084, 6.797], [9.383, 7.411, 9.35], [0.846, 8.879, 5.15], [0.226, 6.002, 14.738], [8.918, 4.305, 6.14], [8.383, 1.449, 12.206], [3.049, 0.695, 24.654], [9.669, 7.693, 23.19], [5.535, 2.443, 22.89], [8.389, 5.772, 20.558], [5.532, 5.942, 22.897], [4.3, 8.14, 20.917], [5.311, 3.415, 14.834], [9.006, 2.065, 18.685], [7.555, 3.332, 16.263], [0.263, 0.216, 14.252], [0.283, 9.441, 22.898], [-0.041, 3.848, 17.222], [0.281, 5.944, 22.903], [-0.019, 7.808, 19.105], [10.213, 2.677, 14.97], [1.756, 2.444, 24.282], [5.306, 0.724, 19.52], [8.297, 4.192, 24.658], [8.258, 2.448, 22.694], [6.93, 7.386, 20.734], [9.013, 0.718, 16.385], [3.011, 2.45, 22.698], [6.317, 2.369, 19.019], [9.668, 4.193, 23.187], [2.529, 2.543, 20.714], [1.603, 4.304, 21.154], [1.794, 3.391, 17.693], [7.965, 2.546, 20.406], [5.533, 9.442, 22.895], [2.22, 2.151, 13.683], [6.898, 0.793, 20.847], [3.009, 9.441, 22.701], [3.047, 4.192, 24.656], [8.255, 5.942, 22.702], [1.755, 5.942, 24.287], [2.677, 9.459, 20.5], [9.373, 0.721, 20.983], [8.006, 9.527, 20.609], [1.754, 9.441, 24.285], [0.107, 0.758, 19.322], [8.297, 0.696, 24.648], [8.296, 7.693, 24.66], [7.004, 9.441, 24.283], [2.092, 9.052, 16.149], [9.672, 0.693, 23.181], [5.856, 4.192, 24.708], [3.006, 5.942, 22.7], [7.006, 2.444, 24.278], [3.046, 7.692, 24.655], [4.421, 0.694, 23.184], [5.858, 0.695, 24.708], [0.606, 4.191, 24.714], [2.731, 5.703, 20.567], [7.004, 5.942, 24.285], [4.779, 6.091, 19.69], [5.077, 4.023, 19.116], [0.608, 0.694, 24.708], [0.606, 7.695, 24.718], [5.856, 7.693, 24.71], [2.599, 6.958, 14.824], [3.782, 9.907, 18.735], [2.808, 3.291, 16.005], [4.418, 4.192, 23.183], [8.258, 9.439, 22.7], [1.003, 2.572, 19.412], [9.448, 7.758, 21.035], [0.284, 2.445, 22.895], [4.418, 7.691, 23.184], [6.264, 9.393, 19.436], [8.811, 9.96, 14.78], [9.25, 6.292, 18.893], [3.746, 2.296, 19.005], [2.552, 10.363, 17.241], [1.562, 0.606, 20.825], [9.274, 9.473, 19.05], [1.312, 9.584, 18.805], [0.485, 1.772, 13.754], [5.583, 7.629, 19.753], [9.175, 2.547, 16.694], [0.749, 7.141, 17.262], [3.81, 2.198, 14.826], [4.954, 7.975, 15.417], [6.818, 5.698, 15.452], [2.818, 4.752, 18.755], [10.294, 8.465, 15.096], [6.508, 7.4, 16.22], [3.59, 9.026, 13.487], [10.019, 1.814, 12.314], [8.692, 4.761, 13.482], [1.709, 7.515, 20.281], [5.398, 4.495, 17.236], [6.1, 7.319, 18.007], [0.978, 7.419, 15.6], [9.292, 4.075, 21.058], [4.105, 0.633, 21.078], [1.24, 1.232, 17.338], [7.75, 8.71, 16.084], [9.958, 5.658, 13.198], [4.156, 4.038, 21.039], [3.832, 0.854, 16.191]]}, "run_times": ["melt and quench of 2 cells with the learned potential PET-MAD, 64 runs (172 atoms): 1,992 to 7,139 s each on 4 vCPUs (AMD EPYC, Intel Xeon).", "r²SCAN relaxation, 128 runs (172 atoms): 123 to 1,000 s each on 16 vCPUs (AMD EPYC, Intel Xeon).", "HSE06 single point, 4 runs (172 atoms): 624 to 1,039 s each on 16 vCPUs (AMD EPYC, Intel Xeon)."]}